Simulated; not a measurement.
{"formula": "Ca2(CO3)F2", "space_group": "Pbcn", "property": "elastic stiffness", "method": {"name": "r²SCAN, from the stresses under strains of about 1% with the atoms relaxed, at 0 K", "program": "dft", "known_error": "In our tests of r²SCAN on semiconductors and insulators without moments, the bulk modulus was typically 6% from the measured one (167 crystals), and the shear modulus 4%, mostly too high (57)."}, "notes": ["The constants are the independent ones, in Voigt's notation, with x along a and y in the plane of a and b.", "The first three moduli are a polycrystal's, as Hill's means of Reuss's and Voigt's bounds, and they give the sound speeds and the Debye temperature. The hydrostatic bulk modulus is a single crystal's, in the limit of zero pressure. The minimum conductivity is Cahill's estimate of what vibrations alone would carry in the same solid fully disordered, at high temperature, and isn't the crystal's.", "An elastically stable crystal can still have unstable vibrations.", "The remaining notes are on the crystal's structure and ground state.", "The gap in r²SCAN is typically 20 to 30% too narrow, by our tests."], "structure": {"cell": {"a": 7.618, "b": 7.537, "c": 6.494}, "sites": [["Ca", "8d", 0.1759, 0.1613, 0.0344], ["C", "4c", 0, 0.5281, 0.25], ["O", "4c", 0, 0.6998, 0.25], ["O", "8d", 0.1329, 0.4446, 0.1785], ["F", "8d", 0.1199, 0.1211, 0.3979]], "relaxed_in": "r²SCAN", "starting_structure": "a measured one from the Crystallography Open Database"}, "values": {"bulk_modulus_GPa": 80.9, "shear_modulus_GPa": 36.3, "young_modulus_GPa": 94.7, "poisson_ratio": 0.3, "elastically_stable": true, "elastic_constants_GPa": {"C11": 138, "C12": 74.6, "C13": 51.0, "C22": 161, "C23": 73.2, "C33": 84.1, "C44": 45.5, "C55": 49.6, "C66": 35.4}, "density_g_per_cm3": 3.17, "hydrostatic_bulk_modulus_GPa": 75.0, "bulk_modulus_bounds_GPa": [75.0, 86.8], "shear_modulus_bounds_GPa": [34.2, 38.4], "universal_anisotropy_index": 0.77, "bulk_over_shear_modulus": 2.23, "young_moduli_along_x_y_z_GPa": [98.0, 88.9, 48.0], "linear_compressibilities_along_x_y_z_per_TPa": [3.61, 0.21, 9.52], "longitudinal_sound_speed_km_per_s": 6.38, "transverse_sound_speed_km_per_s": 3.38, "mean_sound_speed_km_per_s": 3.78, "debye_temperature_K": 496, "minimum_lattice_thermal_conductivity_W_per_m_K": 1.4}, "measured": ["Measured: density 3.1 g/cm³ (brenkite, specific gravity).", "Measured: density 3.126 g/cm³ (brenkite, calculated from X-ray cell)."], "ground_state": {"method": "r²SCAN", "program": "dft", "energy_above_hull_meV_per_atom": 10, "magnetic_order": "none"}, "run_times": {"this_property": ["r²SCAN relaxation in a fixed cell for the elastic constants, 7 runs (32 atoms, 54 k-points): from 13 s (2 steps) to 27 s (5 steps) on 16 vCPUs (AMD EPYC), summing to 2.6 min."]}}